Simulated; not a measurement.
{"formula": "Sr3W2O9", "space_group": "C2/c", "property": "electric field gradients and quadrupole couplings", "method": {"name": "r²SCAN", "program": "dft", "known_error": "In our tests on 74 crystals, 83 quadrupole couplings of various elements lay typically 10% from the measured ones, and within 25% four times in five, though small ones can be far off."}, "notes": ["The gradients are for atoms at rest. Vzz is the tensor's principal value of largest size. A coupling is the size of eQVzz/h, for the isotope's tabulated quadrupole moment Q (Stone, IAEA, INDC(NDS)-0833, 2021). A site's number counts its element's sites in the structure's order.", "Spin–orbit coupling is left out, which can move the gradients at and beside W. In our tests it moved some heavy elements' by next to nothing, and Bi's in Bi₂Se₃ by over half.", "We haven't compared a gradient at W with measurement, so the known error doesn't cover it.", "The remaining notes are on the crystal's structure and ground state.", "The measured crystal that matches it was made under high pressure, and may be only metastable at normal pressure.", "In a wide-gap oxide of Ti, V, Nb, Ta, Mo or W, the gap in r²SCAN is typically 0 to 15% below the measured edge of absorption, by our tests."], "caution": "Some of these results are doubtful; see the notes after them.", "structure": {"cell": {"a": 9.666, "b": 5.586, "c": 13.779, "beta": 103.15}, "sites": [["Sr", "4e", 0, 0.2403, 0.25], ["Sr", "8f", 0.1035, 0.2518, 0.5629], ["W", "8f", 0.1988, 0.2594, 0.844], ["O", "4e", 0, 0.7462, 0.25], ["O", "8f", 0.1163, 0.2059, 0.0906], ["O", "8f", 0.1203, 0.4832, 0.9125], ["O", "8f", 0.1579, 0.0071, 0.406], ["O", "8f", 0.2443, 0.4284, 0.2616]], "relaxed_in": "r²SCAN", "starting_structure": "a measured one from the Crystallography Open Database"}, "values": {"sites": {"Sr1": {"Vzz_1e21_V_per_m2": 3.11, "asymmetry": 0.89, "isotope": "87Sr", "quadrupole_coupling_size_MHz": 22.9, "highest_NQR_line_MHz": 3.57}, "Sr2": {"Vzz_1e21_V_per_m2": -3.43, "asymmetry": 0.52, "isotope": "87Sr", "quadrupole_coupling_size_MHz": 25.3, "highest_NQR_line_MHz": 4.13}, "W": {"Vzz_1e21_V_per_m2": 25.3, "asymmetry": 0.87}, "O1": {"Vzz_1e21_V_per_m2": 4.8, "asymmetry": 0.2, "Vzz_axis": "at 14° to its shortest bond (to W)", "isotope": "17O", "quadrupole_coupling_size_MHz": 2.97, "highest_NQR_line_MHz": 0.885}, "O2": {"Vzz_1e21_V_per_m2": -1.31, "asymmetry": 0.46, "Vzz_axis": "at 47° to its shortest bond (to W)", "isotope": "17O", "quadrupole_coupling_size_MHz": 0.814, "highest_NQR_line_MHz": 0.235}, "O3": {"Vzz_1e21_V_per_m2": -2.24, "asymmetry": 0.54, "Vzz_axis": "at 48° to its shortest bond (to W)", "isotope": "17O", "quadrupole_coupling_size_MHz": 1.39, "highest_NQR_line_MHz": 0.396}, "O4": {"Vzz_1e21_V_per_m2": -0.73, "asymmetry": 0.55, "Vzz_axis": "at 59° to its shortest bond (to W)", "isotope": "17O", "quadrupole_coupling_size_MHz": 0.455, "highest_NQR_line_MHz": 0.13}, "O5": {"Vzz_1e21_V_per_m2": 5.04, "asymmetry": 0.02, "Vzz_axis": "towards a neighbouring W", "isotope": "17O", "quadrupole_coupling_size_MHz": 3.12, "highest_NQR_line_MHz": 0.935}}}, "ground_state": {"method": "r²SCAN", "program": "dft", "energy_above_hull_meV_per_atom": 17, "magnetic_order": "none"}, "notes_on_the_results": {"notes": ["By Löwdin's projections, O1's p orbital along the axis of Vzz holds 1.60 electrons, and the two across it 1.71 each on average; O3's p orbital along the axis of Vzz holds 1.66 electrons, and the two across it 1.61 each on average; O5's p orbital along the axis of Vzz holds 1.59 electrons, and the two across it 1.71 each on average. These counts move charge from anions to cations, so they compare only between sites with like neighbours, and to about 0.03 electron. So small an imbalance says little about the gradient.", "Where the asymmetry is near 1, Vzz's sign and axis say little."]}, "run_times": {"this_property": ["r²SCAN single point with electric field gradients (28 atoms, 120 k-points): 8 s on 16 vCPUs (AMD EPYC).", "r²SCAN single point (28 atoms, 120 k-points): 30 s on 16 vCPUs (Intel Xeon).", "Together these used 10 vCPU-minutes."]}}